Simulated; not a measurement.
{"formula": "In2Te3", "space_group": "Imm2", "property": "relaxed structure and ground state", "method": {"name": "revPBE+D3", "program": "dft", "in_general": "The crystal is relaxed with density functional theory in a plane-wave PAW code, using revPBE+D3, with spin. That is revPBE, a GGA functional, with the D3(BJ) correction for dispersion forces. DFT starts from a learned potential's guess (PET-MAD or PET-OMat) where that lies near the starting structure, and from the starting structure too where the guess goes far. A few collinear magnetic orders are tried wherever a moment survives, and the relaxation keeps the starting symmetry unless such an order lowers it. All this is at 0 K, for perfectly ordered crystals, without zero-point energy, spin–orbit coupling or a Hubbard U.", "caveats": ["Spin–orbit coupling, which is left out, may narrow or close this gap. In our tests on 257 tellurides, pooled over methods from PBE and r²SCAN to hybrids and G₀W₀, it took 0.2 eV off the gap in the median, and up to 0.6.", "The real crystal is zinc blende with a third of its In sites empty, at random or in a large superstructure. This is a small ordered model of it, in Imm2."]}, "structure": {"cell": {"a": 4.333, "b": 13.037, "c": 6.114}, "sites": [["In", "4d", 0, 0.16, 0], ["Te", "2a", 0, 0, 0.2927], ["Te", "4d", 0, 0.3563, 0.1974]], "relaxed_in": "revPBE+D3", "starting_structure": "a calculated one from the Materials Project", "before_relaxation": {"space_group": "Imm2", "cell": {"a": 4.474, "b": 13.414, "c": 6.449}, "sites": [["In", "4d", 0, 0.1613, 0], ["Te", "2a", 0, 0, 0.2669], ["Te", "4d", 0, 0.3476, 0.2166]]}}, "values": {"volume_Å3_per_atom": 34.54, "density_g_per_cm3": 5.89, "formation_energy_eV_per_atom": -0.219, "band_gap_eV": 0.24, "least_direct_gap_eV": 0.26, "magnetic_order": "none"}, "notes_on_the_results": {"notes": ["Relaxed In₂Te₃: space group Imm2, 5 atoms in the primitive cell, 34.54 Å³ per atom, 5.89 g/cm³", "Neighbours: In has 4 Te (1 at 2.75, 1 at 2.83 and 2 at 2.86 Å) [InTe₄ tetrahedron, angles 99 to 114°]. Te1 has 2 In at 2.75 Å (99° apart). Te2 has 3 In (1 at 2.83 and 2 at 2.86 Å).", "Formation energy: −0.219 eV per atom, from fcc In (space group Fm-3m, not its usual form) and trigonal Te (space group P3_121).", "Magnetism: no moments survive from a start with parallel spins.", "Band gap (revPBE+D3): 0.24 eV, indirect, from the zone-boundary point k = (0, 1, 0) to Γ. The least direct gap is 0.26 eV, at Γ. Spin–orbit coupling, which is left out, may narrow or close this gap. In our tests on 257 tellurides, pooled over methods from PBE and r²SCAN to hybrids and G₀W₀, it took 0.2 eV off the gap in the median, and up to 0.6. Here k is in the reciprocal axes of the conventional cell."]}, "run_times": {"this_calculation": ["The learned potential PET-MAD, first guess at the structure, which DFT may not use (5 atoms): 16 s on 4 vCPUs (AMD EPYC).", "revPBE+D3 single point, 4 runs (5 atoms): from 2 s (64 k-points, light settings) to 21 s (48 k-points, spin-polarised) on 4 vCPUs (Intel Xeon), summing to 34 s.", "revPBE+D3 relaxation (5 atoms, 120 k-points, 9 steps): 51 s on 4 vCPUs (Intel Xeon).", "revPBE+D3 single point with band energies, 3 runs (5 atoms, 135 k-points): from 4 s (bands at 4 k-points) to 43 s (bands at 136 k-points) on 4 vCPUs, summing to 54 s.", "s-dftd3, D3 dispersion energies at several volumes (5 atoms): 2 s on 4 vCPUs (AMD EPYC).", "Together these used 10 vCPU-minutes."]}}